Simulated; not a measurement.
{"formula": "Ag2WO4", "space_group": "Pnnm", "property": "relaxed structure and ground state", "method": {"name": "AM05", "program": "VASP 6.6.1", "in_general": "The crystal is relaxed with density functional theory in VASP, a plane-wave PAW code, using AM05, a GGA functional, with spin. DFT starts from a learned potential's guess (PET-MAD or PET-OMat) where that lies near the starting structure, and from the starting structure too where the guess goes far. A few collinear magnetic orders are tried wherever a moment survives, and the relaxation keeps the starting symmetry unless such an order lowers it. All this is at 0 K, for perfectly ordered crystals, without zero-point energy, spin–orbit coupling, a Hubbard U or long-range dispersion forces. VASP gives the energies, forces and stresses, and our own optimiser moves the atoms and the cell, with the stress corrected for the finite cutoff."}, "structure": {"cell": {"a": 6.172, "b": 10.024, "c": 12.195}, "sites": [["Ag", "2a", 0, 0, 0], ["Ag", "2c", 0, 0.5, 0], ["Ag", "4e", 0, 0, 0.267], ["Ag", "8h", 0.017, 0.2463, 0.1345], ["W", "4f", 0, 0.5, 0.3577], ["W", "4g", 0.4795, 0.7222, 0], ["O", "4g", 0.3047, 0.397, 0], ["O", "4g", 0.3389, 0.9171, 0], ["O", "8h", 0.1601, 0.6584, 0.3903], ["O", "8h", 0.189, 0.4264, 0.2647], ["O", "8h", 0.1923, 0.174, 0.3871]], "relaxed_in": "AM05", "starting_structure": "a calculated one from the Materials Project", "before_relaxation": {"space_group": "Pnn2", "cell": {"a": 5.95, "b": 11.164, "c": 12.305}, "sites": [["Ag", "2a", 0, 0, 0], ["Ag", "2a", 0, 0, 0.3267], ["Ag", "2a", 0, 0, 0.6621], ["Ag", "2b", 0, 0.5, 0.3111], ["Ag", "4c", 0.0132, 0.2458, 0.1433], ["Ag", "4c", 0.0204, 0.2378, 0.4981], ["W", "2b", 0, 0.5, 0.6748], ["W", "2b", 0, 0.5, 0.964], ["W", "4c", 0.0359, 0.2494, 0.8216], ["O", "4c", 0.1276, 0.8109, 0.9366], ["O", "4c", 0.1354, 0.8114, 0.7086], ["O", "4c", 0.1497, 0.5872, 0.8205], ["O", "4c", 0.1858, 0.5795, 0.5821], ["O", "4c", 0.1921, 0.5751, 0.0567], ["O", "4c", 0.1985, 0.3666, 0.709], ["O", "4c", 0.2005, 0.3657, 0.9319], ["O", "4c", 0.2111, 0.6539, 0.3179]]}}, "values": {"volume_Å3_per_atom": 13.47, "density_g_per_cm3": 8.16, "band_gap_eV": 1.28, "least_direct_gap_eV": 1.29, "magnetic_order": "none"}, "notes_on_the_results": {"notes": ["Relaxed Ag₂WO₄: space group Pnnm, 56 atoms in the primitive cell, 13.47 Å³ per atom, 8.16 g/cm³", "The crystal began in space group Pnn2 with 56 atoms in the primitive cell, and ended within 0.03 Å of this higher symmetry.", "Neighbours: Ag1 has 6 O (2 at 2.25 and 4 at 2.95 Å, the nearest two 180° apart) and 4 Ag at 2.97 Å [4 more O at 3.53 Å]. Ag2 has 6 O (2 at 2.15 and 4 at 2.92 Å, the nearest two 180° apart) and 4 Ag at 3.03 Å. Ag3 has 4 O (2 at 2.09 and 2 at 2.57 Å, the nearest two 159° apart) and 2 Ag at 2.95 Å [AgO₄, with angles of 85, 107, 110 and 159°]. Ag4 has 5 O (2 at 2.17 to 2.20 and 3 at 2.63 to 2.93 Å, the nearest two 165° apart) and 3 Ag (1 at 2.95, 1 at 2.97 and 1 at 3.03 Å) [1 more O at 3.19 Å]. W1 has 6 O (2 at 1.79, 2 at 1.91 and 2 at 2.17 Å) [WO₆ octahedron, uneven bonds, angles 73 to 101°]. W2 has 6 O (3 at 1.79 to 1.80 and 3 at 2.11 to 2.14 Å) [WO₆ octahedron, uneven bonds, angles 72 to 105°]. O1 and O4 have 1 W at 1.79 Å and 3 Ag (1 at 2.09 to 2.15 and 2 at 2.63 to 2.93 Å). O2 has 3 W (1 at 2.14 and 2 at 2.17 Å) and 1 Ag at 2.25 Å. O3 has 2 W at 1.91 and 2.11 Å and 2 Ag at 2.20 and 2.95 Å. O5 has 1 W at 1.80 Å and 3 Ag (1 at 2.17, 1 at 2.57 and 1 at 2.92 Å). The shortest W–W distance is 3.28 Å and Ag–W 3.44 Å.", "The strongest bonds, judged by their lengths, form a three-dimensional network, which would be layers without the Ag–O bonds of 2.57 Å or more.", "DFT ends in this structure both from the starting structure and from a learned potential's guess.", "Elemental O couldn't be calculated in AM05, so there is no formation energy.", "Magnetism: no moments. No lower state came from starting with parallel or opposed spins.", "Band gap (AM05): 1.28 eV, indirect, from a point near k = (0, 0.13, 0) to the zone-boundary point k = (0, 0.5, 0). At their nearest, the two edges' k-points lie 0.23 Å⁻¹ apart. The least direct gap is 1.29 eV, at a point near k = (0, 0.33, 0). Here k is in the reciprocal axes of the conventional cell."]}, "run_times": {"this_calculation": ["The learned potential PET-MAD, first guess at the structure, which DFT may not use (56 atoms): 23 s on 4 vCPUs (Intel Xeon).", "VASP, AM05 single point, 5 runs (56 atoms, light settings): from 13 min (8 k-points) to 2.4 h (12 k-points, spin-polarised) on 32 vCPUs, summing to 7.3 h.", "The learned potential PET-OMat, finite-difference Hessian to precondition DFT's relaxation, 4 runs (56 atoms): 17 to 22 s each on 4 vCPUs, summing to 78 s.", "VASP, AM05 relaxation, 4 runs (56 atoms): from 15 min (4 k-points, 3 steps) to 1.8 h (4 k-points, 19 steps) on 32 vCPUs (AMD EPYC), summing to 4.5 h.", "VASP, AM05 single point with band energies (56 atoms, 12 k-points, bands at 81 k-points): 74 min on 32 vCPUs (AMD EPYC).", "Together these used 418 vCPU-hours."]}}